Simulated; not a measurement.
{"formula": "BaY4Si5O17", "space_group": "P2_1/m", "property": "point defect", "of": {"defect": "K on Ba's site"}, "method": {"name": "r²SCAN supercell at one k-point, searched from several starting structures in PBEsol, corrected for its size, and set against HSE06's band edges", "program": "VASP 6.6.1, with our DFT code for the band edges and the permittivity, and pydefect 0.10.1 for the correction", "known_error": "Twenty-four acceptors' levels were 0.26 eV from measured ones on average, and mostly too deep, and localised holes were up to 0.8 eV too deep; formation energies were 0.5 eV off for Schottky and Frenkel pairs, nearly all in halides, and a like calculation of neutral oxygen vacancies was 0.8 eV off."}, "notes": ["Charges from +1 to −1 were calculated, in a supercell of 162 atoms whose images lie 10.0 Å apart. There, at one mean-value k-point, away from Γ, VASP relaxed ten defect structures with PBEsol, and then, with r²SCAN, the best at each charge that the defect held. A relaxation stops, often at its first step in the second functional, once it is predicted to gain under 4 meV more in the first or 8 meV in the second, and that gain is counted. One that runs out of steps may have up to 50 meV left. The size correction (after Kumagai and Oba) uses a static permittivity of 8.8 to 10.8 by axis.", "The remaining notes are on the crystal's structure and ground state.", "The gap in r²SCAN is typically 20 to 30% too narrow, by our tests."], "caution": "Some of these results are doubtful; see the notes after them.", "structure": {"cell": {"a": 5.542, "b": 19.794, "c": 6.881, "beta": 106.65}, "sites": [["Ba", "2e", 0.2433, 0.25, 0.3107], ["Y", "4f", 0.3011, 0.0389, 0.6182], ["Y", "4f", 0.3523, 0.6584, 0.0185], ["Si", "2e", 0.0644, 0.25, 0.7807], ["Si", "4f", 0.1968, 0.0608, 0.0956], ["Si", "4f", 0.2284, 0.6358, 0.4927], ["O", "2a", 0, 0, 0], ["O", "2e", 0.3559, 0.25, 0.9186], ["O", "2e", 0.8665, 0.25, 0.9142], ["O", "4f", 0.0184, 0.1837, 0.6304], ["O", "4f", 0.0437, 0.1284, 0.1151], ["O", "4f", 0.1031, 0.5635, 0.5188], ["O", "4f", 0.3624, 0.6735, 0.703], ["O", "4f", 0.3696, 0.0732, 0.9412], ["O", "4f", 0.3741, 0.0342, 0.3131], ["O", "4f", 0.4194, 0.6295, 0.3516]], "relaxed_in": "r²SCAN", "starting_structure": "a calculated one from the Materials Project"}, "values": {"host_band_gap_eV": 6.64, "stable_charges": [0, -1], "further_charges_may_be_stable": true, "transition_levels": [{"charges": "0/-1", "above_valence_band_eV": 1.58, "below_conduction_band_eV": 5.06, "kind": "hole localised at the defect"}], "formation_energy_with_fermi_level_at_valence_band_top_eV": {"0": 1.1, "-1": 2.68}, "formation_energy_with_fermi_level_in_mid_gap_eV": -0.64, "growth_for_these_energies": {"favours_the_defect": "most", "chemical_potentials_from_elements_at_0_K_eV": {"K": -2.72, "Ba": -6.26}, "in_equilibrium_with": ["O₂ gas at 1000 K and 1 bar", "solid Y₂Si₂O₇ from the Materials Project", "solid BaY₂Si₃O₁₀ from the Materials Project", "solid K₃YSi₆O₁₅ (structure by analogy)", "solid K₃YSi₂O₇ (structure by analogy)"]}, "unpaired_electrons": {"0": 1, "-1": 0}, "capture_of_a_carrier": {"charge_before": 0, "captures": "electron", "zero_phonon_line_eV": 5.06, "relaxation_energy_eV": 1.43, "mean_phonon_energy_meV": 72, "huang_rhys_factor": 19.7, "classical_barrier_to_nonradiative_capture_eV": 2.32, "emission_peak_if_radiative_eV": 3.64, "emission_width_at_300_K_eV": 0.8}}, "ground_state": {"method": "r²SCAN", "program": "our DFT code", "energy_above_hull_meV_per_atom": 0, "magnetic_order": "none"}, "notes_on_the_results": {"notes": ["Aligned by the mean electrostatic potential, HSE06's valence-band top lies 0.81 eV below r²SCAN's, and its conduction-band bottom 0.28 eV above r²SCAN's, whose gap is 5.56 eV with the supercell's settings. Unless it is said below, a deep level stays put while those edges move, so its depth changes by that edge's shift.", "At the level (0/−1) the hole is localised on a single O (one with 1 K, 1 Si and 1 Y neighbours). Its energy is taken from the orbital that it empties, in the distorted cell with that orbital filled, since r²SCAN would spread it out, and moves with the valence-band top from r²SCAN to HSE06. It isn't known whether the defect can turn positive, since no starting structure put a second hole into the first one's distortion.", "At a charge of −1, it has 8 O at 2.74 to 3.14 Å, where Ba had 8 O at 2.68 to 3.11 Å. At a charge of 0 the defect has the localised hole. 80% of its orbital is on one O, with 8% on another O nearby. The first O's bond to Si, of 1.59 Å, lengthens by 0.08 Å, its bond to Y, of 2.14 Å, lengthens by 0.27 Å, and its bond to K, of 3.14 Å, shortens by 0.04 Å. The O moves 0.19 Å relative to those neighbours.", "At a charge of 0 the defect can capture an electron from the conduction-band bottom, which frees 5.06 eV. The atoms then move, by 3.4 amu^½ Å in mass-weighted distance, and give 1.43 eV to phonons, so the emission peaks at 3.64 eV. Of that relaxation, 0.23 eV is the correction for the cell's size, mostly for the ions' polarisation beyond it. The motion and its forces are only those within the cell. By the forces that set off that motion, the phonons' mean energy is 72 meV, and so the Huang–Rhys factor is 20. That makes the band 0.76 eV wide at half its height in the cold, and 0.80 eV at 300 K. The two states' parabolas cross 2.3 eV up, which is the classical barrier to capture without light. Any error in HSE06's gap passes into these energies. Stiff modes rule the phonons' mean energy, so the Huang–Rhys factor is a lower bound. The electron is taken from its band's edge, though by this method it first traps itself in this crystal, by 0.44 eV, which would lower the zero-phonon line by as much. In our tests in GaN, this method's emission peaks were 0.15 to 0.9 eV too low.", "By this method a hole also traps itself in the perfect crystal, by 1.13 eV, so no more than the rest of its depth binds it to the defect.", "With the Fermi level at the valence-band top, the formation energy is 2.87 eV at a charge of +1. By these runs that charge is never stable, and in a larger cell the defect may not keep it.", "O₂ is taken as no richer than at 1000 K and 1 bar, and all else is at 0 K. With the Fermi level less than 3.96 eV below the conduction-band bottom its energy is below zero, so it would form until it had pushed the Fermi level back.", "Only the nearest neighbours are listed, so longer bonds may be left out. HSE06 often makes so wide a gap too narrow, by a few tenths of an eV or, in the widest, by over 2 eV, so levels may lie further from one edge or both than is given, and one just inside the true gap may be missed. The edges' error also passes into the formation energies of charged states, and of those with a shallow or localised carrier."]}, "run_times": {"this_property": ["Our DFT code, r²SCAN single point (54 atoms, 12 k-points): 11 s on 16 vCPUs (AMD EPYC).", "Our DFT code, HSE06 single point with band energies (54 atoms, 10 k-points, bands at 2 k-points): 4.4 min on 32 vCPUs (AMD EPYC).", "Our DFT code, r²SCAN single point with band energies (54 atoms, 24 k-points, bands at 4 k-points): 20 s on 16 vCPUs (AMD EPYC).", "Our DFT code, r²SCAN DFPT Γ-point phonons, permittivity and Born charges with their ground state (54 atoms, 12 k-points, further k-points of its own for the field's response): 5.2 min on 16 vCPUs (AMD EPYC).", "pydefect, finite-size charge corrections, 18 runs: 2 to 6 s each on 4 vCPUs, summing to 66 s.", "Its runs, timed or not, include those on the perfect crystal, and any on an element, but not those behind its hull of competing phases."]}}